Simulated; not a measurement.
{"formula": "ZrTiGe", "space_group": "I4/mmm", "property": "relaxed structure and formation energy", "method": {"name": "r²SCAN", "program": "dft", "known_error": "On alloys and other crystals with few anions or none in our tests, it missed measured formation enthalpies by 0.05 eV per atom and volumes by 1.5% on average. Its competing phases and elements may have used any of our builds. Put on one zero, their energies agreed within 0.13 meV per atom in nine of ten, but about one magnetic run in fifty ended in another state."}, "notes": ["A learned potential took the relaxation's first steps, and DFT finished it. No distortion of lower symmetry was looked for, except any that an order of spins or orbitals brings, so the crystal may be unstable against one.", "The hull is built from a list of measured and predicted phases of these elements, in the same method. Most of those were relaxed by a learned potential and then loosely by DFT, which in a few left the potential's cell as it was.", "In our tests the cohesive energies of 22 transition metals missed by 0.4 eV per atom on average, and a compound carries its elements' errors in proportion.", "The states at the Fermi level are averaged over about 0.1 eV.", "The formation energy is relative to ω-Zr (lower in r²SCAN than its usual form), ω-Ti (lower in r²SCAN than its usual form) and diamond Ge.", "r²SCAN can give a metal moments that are too large, or that the real one lacks, and can choose the wrong order."], "structure": {"cell": {"a": 3.843, "c": 14.841}, "sites": [["Zr", "4e", 0, 0, 0.1783], ["Ti", "4c", 0, 0.5, 0], ["Ge", "4e", 0, 0, 0.3693]], "relaxed_in": "r²SCAN", "before_relaxation": {"source": "a calculated one from the Alexandria database", "space_group": "I4/mmm", "cell": {"a": 3.816, "c": 15.015}, "sites": [["Zr", "4e", 0, 0, 0.179], ["Ti", "4c", 0, 0.5, 0], ["Ge", "4e", 0, 0, 0.3691]]}}, "values": {"formation_energy_eV_per_atom": -0.825, "energy_above_hull_meV_per_atom": 6, "cohesive_energy_eV_per_atom": 5.58, "band_gap_eV": 0.0, "states_at_fermi_level_per_eV_per_atom": 0.45, "unenhanced_sommerfeld_coefficient_mJ_per_K2_per_mol_of_atoms": 1.06, "density_g_per_cm3": 6.41, "volume_Å3_per_atom": 18.27, "magnetic_order": "antiferromagnetic", "kind_of_order_is_decided_in_this_method": true, "net_moment_μB_per_formula_unit": 0.0, "dimensions_of_bonding": 3, "is_polar": false, "nearest_neighbours_Å": {"Ti–Ti": 2.72, "Ti–Ge": 2.73, "Zr–Ge": 2.81}, "neighbours": {"Zr": "5 Ge (4 at 2.81 and 1 at 2.83 Å), 4 Ti at 3.27 Å and 4 Zr at 3.45 Å", "Ti": "4 Ti at 2.72 Å, 4 Ge at 2.73 Å and 4 Zr at 3.27 Å [distorted cuboctahedron]", "Ge": "4 Ti at 2.73 Å and 5 Zr (4 at 2.81 and 1 at 2.83 Å)"}, "shortest_distances_of_other_pairs_Å": {"Ge–Ge": 3.84}, "lowest_mixture_of_other_formulas": [{"formula": "Zr3Ti2Ge3", "space_group": "P6_3/mcm", "share_of_atoms": 0.667, "formation_energy_eV_per_atom": -0.871, "structure_is_from": "OQMD"}, {"formula": "ZrTi2Ge", "space_group": "Cmcm", "share_of_atoms": 0.333, "formation_energy_eV_per_atom": -0.619, "structure_is_from": "Alexandria"}], "energy_above_that_mixture_meV_per_atom": -38}, "notes_on_the_results": {"notes": ["The crystal lies 6 meV per atom above another structure of this formula, one from our own calculations in space group P4/nmm. That structure has a formation energy of −0.831 eV per atom and 18.2 Å³ per atom, and is listed with 6 atoms in its primitive cell. On its own mesh of k-points, that structure's gap is zero in r²SCAN."]}, "run_times": {"relaxation_and_ground_state": ["The learned potential PET-MAD, first guess at the structure, which DFT may not use (6 atoms): 16 s on 4 vCPUs (AMD EPYC).", "r²SCAN single point, 7 runs: from 6 s (6 atoms, 72 k-points, spin-polarised) to 36 s (6 atoms, 800 k-points, spin-polarised) on 4 vCPUs (Intel Xeon), summing to 2.0 min.", "r²SCAN single point, 7 runs (spin-polarised): from 8 s (12 atoms, 400 k-points) to 65 s (24 atoms, 200 k-points) on 16 vCPUs, summing to 3.4 min.", "r²SCAN relaxation, 3 runs (spin-polarised, 5 steps): from 9 s (6 atoms, 400 k-points) to 32 s (24 atoms, 100 k-points) on 16 vCPUs, summing to 66 s.", "r²SCAN single point, 2 runs (spin-polarised, light settings): 90 s (6 atoms, 400 k-points) and 96 s (12 atoms, 196 k-points) on 4 vCPUs (Intel Xeon).", "r²SCAN single point with band energies (12 atoms, 400 k-points, bands at 111 k-points, spin-polarised): 34 s on 16 vCPUs (Intel Xeon).", "Together these used 1.7 vCPU-hours."]}}